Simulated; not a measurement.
{"material": "amorphous Ta₆₀Al₂₄Ge₁₆ oxide", "nominal_atomic_percent": {"Al": 7.55, "Ge": 5.03, "O": 68.55, "Ta": 18.87}, "how_its_cells_were_made": "The learned potential PET-MAD-S 1.6 cooled 6 melts of about 99 atoms (starting temperature 3900 to 4400 K) at 85 to 97 K/ps, with its pressure corrected to DFT's, to 45% of their starting temperature, and then to 300 K in a few ps. VASP, in r²SCAN+rVV10 without spin, then relaxed each glass's atoms and volume at 0 K. Springs kept the hot anions from pairing. So fast a quench leaves more disorder than a real glass has, and the composition may really crystallise or unmix.", "cell": "Number 3 of 6. One cell's values scatter about the glass's.", "atoms_in_the_cell": {"Al": 7, "Ge": 5, "O": 68, "Ta": 19}, "structure": {"method": "A learned potential's quench, last relaxed in r²SCAN+rVV10 by our DFT code.", "cubic_cell_side_angstrom": 10.998, "positions_angstrom": {"Al": [[8.13, 10.48, 9.72], [9.27, 8.34, 3.95], [6.68, 2.17, 5.54], [6.02, 8.31, 5.07], [3.9, 2.58, 9.77], [9.28, 6.04, 1.1], [3.65, 3.74, 7.41]], "Ge": [[2.5, 3.26, 4.3], [2.59, 7.33, 5.0], [6.23, 6.86, 1.51], [2.87, 8.71, 9.93], [5.34, 9.66, 7.97]], "O": [[7.08, 0.56, 6.46], [2.14, 6.29, 6.3], [0.93, 8.17, 7.7], [1.66, 2.34, 1.62], [2.98, 2.19, 8.32], [0.35, 10.96, 1.27], [4.53, 10.85, 6.95], [9.14, 6.61, 3.83], [2.77, 4.85, 8.41], [7.9, 7.1, 1.3], [1.6, 8.6, 1.41], [1.26, 9.58, 9.94], [2.26, 0.39, 6.03], [0.08, 5.36, 8.3], [5.05, 1.74, 5.08], [6.49, 10.06, 9.19], [7.72, 0.32, 0.25], [2.84, 1.6, 3.82], [8.99, 0.91, 9.08], [5.57, 5.71, 0.28], [9.67, 9.61, 10.4], [8.94, 9.72, 7.91], [9.78, 7.61, 8.93], [2.49, 3.13, 6.1], [10.28, 1.97, 2.91], [3.23, 10.3, 3.27], [10.47, 8.64, 5.21], [3.56, 3.64, 0.12], [5.78, 5.65, 2.74], [4.06, 8.91, 0.16], [6.97, 3.05, 7.02], [3.88, 8.77, 8.47], [2.26, 8.99, 5.35], [5.25, 9.83, 4.56], [0.37, 2.19, 8.77], [4.35, 7.17, 4.79], [0.75, 10.89, 3.88], [5.53, 8.32, 2.17], [3.85, 4.25, 3.57], [1.63, 6.81, 3.62], [9.43, 3.84, 4.97], [8.93, 6.04, 6.65], [9.23, 5.4, 10.48], [0.09, 2.12, 6.0], [6.8, 4.13, 4.74], [5.62, 0.26, 1.83], [3.08, 0.11, 0.95], [1.0, 5.0, 1.1], [7.78, 8.97, 4.69], [6.68, 6.6, 5.08], [9.66, 9.22, 2.5], [6.37, 8.82, 6.78], [5.0, 1.33, 10.32], [2.18, 7.08, 9.88], [4.98, 3.58, 8.74], [9.0, 3.79, 8.4], [10.65, 7.18, 1.1], [9.6, 0.07, 5.46], [9.54, 4.64, 2.13], [0.4, 10.77, 7.43], [5.83, 3.09, 1.57], [7.87, 1.77, 4.33], [7.39, 2.82, 10.22], [10.29, 2.72, 0.32], [4.6, 4.65, 6.25], [7.22, 5.65, 8.63], [3.35, 6.15, 1.57], [1.02, 3.89, 3.69]], "Ta": [[1.85, 0.63, 2.26], [5.27, 5.27, 4.67], [0.65, 10.06, 5.49], [1.66, 6.27, 8.17], [1.61, 6.71, 1.74], [4.54, 4.54, 1.39], [4.06, 0.18, 5.11], [8.4, 5.42, 5.03], [10.81, 9.27, 8.65], [9.71, 2.49, 9.59], [6.36, 1.54, 0.53], [9.67, 1.98, 4.61], [10.72, 9.23, 1.01], [8.12, 10.13, 6.26], [1.38, 1.66, 7.22], [9.21, 5.87, 8.69], [6.87, 3.82, 8.66], [0.06, 3.56, 1.92], [4.39, 9.89, 1.82]]}}, "density": {"method": "The volume that VASP's r²SCAN+rVV10 gave after the learned potential's quench.", "known_error": "It was 4% from the measured density (root mean square) in 45 oxide glasses and dense films.", "g_per_cm3": 6.34}, "thermal_conductivity": {"method": "Calculated by the harmonic theory of Allen and Feldman, in r²SCAN+rVV10 without spin, by our plane-wave PAW DFT code. That relaxed the cell's atoms again at its volume, to 0.003 eV/Å, and found its force constants by perturbation theory, at 500 eV and Γ. They were interpolated to 4×4×4 wavevectors, with the long-ranged forces of the Born charges. A mode's diffusivity sums its couplings to the others by the heat flux, and we gave that sum's delta function a Gaussian's standard deviation of 1.2 meV, which is four spacings of the lower half of the modes. The modes have Bose–Einstein statistics, and the structure is frozen at every temperature. Anharmonicity, the long free paths of sound waves, any electrons' heat and a film's interfaces are left out.", "known_error": "It usually reads low, and it failed its check on films. For about 55 bulk oxide glasses at room temperature, it gave a median 0.8 of the measured value, and 0.65 to 1.1 for eight in ten. About a quarter of those were measured as diffusivities, which we multiplied by our own heat capacities. For 19 oxide and nitride films the median was 0.8 too, but that range was 0.5 to 1.6, and it predicted the changes between one laboratory's films no better than assuming none. In–Zn and In–Ga–Zn oxides read 0.45 to 0.75, and no oxide of Hf or Zr could be checked. Other temperatures are nearly unchecked, and the cold values can be much lower still, as Si₃N₄'s was at 100 K.", "at_300_k_w_per_m_k": 0.683, "along_x_y_and_z_at_300_k_w_per_m_k": [0.745, 0.676, 0.626], "by_temperature_w_per_m_k": {"100 K": 0.361, "150 K": 0.485, "200 K": 0.571, "250 K": 0.635, "300 K": 0.683, "400 K": 0.747, "500 K": 0.785, "600 K": 0.81}}, "dielectric_response": {"method": "Perturbation theory in r²SCAN+rVV10 by our DFT code, on a shifted 2×2×2 mesh, with the ions' part from the harmonic modes at Γ. One soft mode can dominate that part in a cell.", "known_error": "These weren't themselves checked against measurements. In 356 oxide cells both constants were a median 2% above those of a method in VASP, whose static constant erred by about 25% against measured oxides. That one was 1.6 to 1.8 times too high for five of nine films with much La or Zr, and only 0.4 to 0.6 of the four highest measured constants, those of Nb₂O₅, SrTa₂O₆, LaLuO₃ and a bismuth borate.", "electronic_dielectric_constant": 3.69, "static_dielectric_constant": 13.0, "mean_born_charges_e": {"Al": 3.38, "Ge": 3.7, "O": -2.18, "Ta": 5.59}}, "run_times": ["r²SCAN+rVV10 relaxation, perturbation theory with a field and Allen–Feldman sums in our DFT code (99 atoms): 546 s on 16 vCPUs (AMD EPYC)."]}